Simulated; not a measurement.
{"formula": "UHI2", "space_group": "R3m", "property": "refractive index and optical absorption", "method": {"name": "r²SCAN+rVV10 by independent particles, moved to HSE06's gap, without excitons, local fields, phonons or spin–orbit coupling", "program": "dft", "known_error": "We have no test on magnets, and in our tests on 54 other crystals with direct gaps over 1.2 eV, it missed the refractive index measured below the gap by 3% on average."}, "notes": ["Spin–orbit coupling, which is left out, splits a partly filled f shell, and may change the gap and this spectrum markedly.", "The onsets share the error of HSE06's gap. We have no test on such magnets, and in our tests on four magnetic dioxides of actinides HSE06 missed the measured gap by 0.3 eV on average.", "The remaining notes are on the crystal's structure and ground state.", "A partly filled 5f shell has several states in r²SCAN, and a calculation can end in one that is up to 0.1 eV per atom above the lowest, with another gap and another ranking of the magnetic orders.", "The ground state's moments on uranium are the spins alone, without the orbital moments that spin–orbit coupling brings. The real moments on uranium, and their order, may be quite different, or they may vanish.", "r²SCAN puts the filled 5f levels of uranium too high and the empty ones too low, so the real gap may be much wider than r²SCAN's, as it was by 1.5 to 2 eV in our tests of three dioxides.", "With spin–orbit coupling a gap in r²SCAN+rVV10 is usually too narrow, so it needn't be nearer the real one than the gap without.", "r²SCAN+rVV10 can choose the wrong magnetic order, or give one to a crystal that really has none."], "caution": "Some of these results are doubtful; see the notes after them.", "structure": {"cell": {"a": 4.099, "c": 23.356}, "sites": [["U", "3a", 0, 0, 0], ["H", "3a", 0, 0, 0.3333], ["I", "3a", 0, 0, 0.5735], ["I", "3a", 0, 0, 0.7597]], "relaxed_in": "r²SCAN+rVV10", "starting_structure": "a calculated one from the Alexandria database"}, "values": {"refractive_index_at_long_wavelengths": 2.34, "electronic_permittivity": 5.47, "refractive_index_at_589_nm": 2.64, "refractive_index_at_589_nm_by_polarisation": {"across c": 2.72, "along c": 2.46}, "birefringence_at_long_wavelengths": 0.094, "birefringence_at_589_nm": 0.286, "abbe_number": null, "onset_of_direct_absorption_at_1_per_μm_eV": 2.13, "onset_above_band_gap_eV": 0.1, "onset_of_direct_absorption_at_10_per_μm_eV": 2.39, "direct_absorption_at_589_nm_per_μm": 0.75, "efficiency_of_an_ideal_solar_cell_0.5_μm_thick_by_direct_absorption_percent": 19.2}, "ground_state": {"method": "r²SCAN+rVV10", "program": "dft", "energy_above_hull_meV_per_atom": 0, "magnetic_order": "antiferromagnetic", "kind_of_order_is_decided_in_this_method": false}, "notes_on_the_results": {"notes": ["Every transition is moved up by 1.14 eV, which makes the least direct gap 2.05 eV, as in HSE06. The band gap in HSE06 is 2.03 eV, and without phonons nothing is absorbed between the two.", "The transition across r²SCAN+rVV10's least direct gap is weak: its Kane energy 2|p|²/m is 0.07 eV, as a mean over polarisations (0.06 across c and 0.07 along c). That is summed over the 2 transitions within about 0.03 eV of the lowest. The first transition at that point whose mean Kane energy is 1 eV or more lies 2.68 eV higher.", "Some polarisation reaches 1 per μm at 2.08 eV, and at 2.22 eV all of them do, a spread of 0.14 eV. By axis, it is first reached at 2.12 eV across c and 2.16 eV along c.", "Up to 9 eV, the mean ε₂, smoothed by 0.1 eV, has 5 peaks, of which the lowest in energy and the most prominent are 2.6 at 2.5 eV, 1.8 at 3.4 eV, 6.3 at 5.9 eV and 9.5 at 7.5 eV.", "Light of 589 nm lies above the direct gap, so the index there is the real part of a complex one, which we haven't tested and which can change fast with the wavelength. The mean index doesn't rise from 656 nm to 486, where it is 2.51 and 2.42, so it has no Abbe number.", "Sunlight (AM1.5G) offers 13.9 mA/cm² above the band gap of 2.03 eV, of which a film 500 nm thick on a mirror, with no reflection at its front, absorbs 12.1. With only the radiative loss of a perfect absorber with that gap, a film's efficiency would be 19.2%. That is as uncertain as the absorption near the edge.", "The shift exceeds the gap that it corrects, so the strength of the absorption near the edge is uncertain. Where that absorption is strong, the index is uncertain too, even at long wavelengths. In a magnet one shift for all transitions is crude, and those within an ion's own shell, which colour many such crystals, are missing. Its magnetic order, with its orbitals, has less symmetry than the given structure, and so adds to any difference between polarisations. Domains, or warmth, would average that part out. Local fields would lower the index and the absorption most for light polarised perpendicular to its layers. In our tests on four layered semiconductors, that index less the one within the layers was 0.2 to 0.6 too high, so a large birefringence may be half the real one, and a small one many times too small or of the wrong sign. With uranium, spin–orbit coupling could lower the edge by anything from almost nothing to about 1.2 eV, and no value from this spectrum is corrected for that. If p, d or f levels of uranium and I form a band edge, spin–orbit coupling mixes them, which can brighten a weak or forbidden transition, though not one that parity forbids, and can shrink the spread between polarisations. r²SCAN+rVV10 misplaces the f levels of uranium, so the transitions from or to them are unreliable.", "The order of its spins splits polarisations that the given structure makes alike, so the spread of the onsets is unsure, and the birefringence may owe something to that order.", "The remaining notes are on the crystal's structure and ground state.", "The magnetic order is undecided, since the states that were compared may fill their orbitals differently.", "In its magnetic order, a distortion shifts atoms by up to 0.01 Å, which is averaged out in the structure that is given."]}, "run_times": {"this_property": ["HSE06 single point with band energies, with its SCF unconverged, 2 runs (16 atoms, 20 k-points, bands at 7 k-points, spin-polarised): 2.0 to 5.2 min each on 16 vCPUs (Intel Xeon).", "PBEsol+U single point, 2 runs (16 atoms, 6 k-points, spin-polarised): 23 s to 4.9 min each on 4 vCPUs (Intel Xeon).", "PBEsol+U search for the lowest filling of the orbitals (16 atoms, 6 k-points, spin-polarised, light settings): 4.7 min on 4 vCPUs (Intel Xeon).", "HSE06 single point with band energies (16 atoms, 20 k-points, bands at 7 k-points, spin-polarised): 18 min on 16 vCPUs (Intel Xeon).", "r²SCAN+rVV10 single point with independent-particle optics, 2 runs (16 atoms, 108 k-points, spin-polarised): 33 min (1 k-point for the optics, 73 empty bands) and 2.0 h (129 empty bands, k·p interpolation between the k-points) on 16 vCPUs.", "Together these used 48 vCPU-hours."]}}